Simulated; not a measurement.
{"material": "amorphous Al₆₈Ti₂₀Si₁₂ oxide", "family": "silicate glasses and oxynitrides", "design": {"base": "Al", "second": "Ti", "second_percent": 20, "third": "Si", "third_percent": 12, "fourth": null, "fourth_percent": 0, "nitrogen": 0}, "nominal_atomic_percent": {"Al": 25.56, "O": 62.41, "Si": 4.51, "Ti": 7.52}, "method": "One cell of this glass, which learned potentials quenched from the melt and DFT then relaxed. One cell's values scatter about the glass's. Springs kept the hot anions from pairing. So fast a quench leaves more disorder than a real glass has, and the composition may really crystallise or unmix. VASP then calculated the cells in r²SCAN+rVV10 at one k-point, without spin. A cell counts as relaxed if no force is over 0.15 eV/Å. A learned potential proposes how the ions follow a strain or a field, and directions in which it slides are pinned. That can leave one cell's modulus a fifth too high. The moduli are Voigt's averages, an upper bound. Neighbours are counted within 1.32 times the cation's usual distance to its three nearest anions, and their means are over the cations. The mean bond length averages each kind of bond's median. The formation energy is from the elements' crystals and molecules, whose runs had their own cutoff and k-meshes, with no correction. The electrons' responses are plain r²SCAN's. The spectrum is of independent electrons on a finer mesh, with the empty bands raised by HSE06's shift. Tauc's line is fitted where α is 30,000 to 200,000 per cm, and no gap is given where it ends well below the cells' lowest transitions. The index is at 633 nm, from ε∞ in a finite field, with that spectrum's dispersion.", "check_against_measurements": {"summary": "Against measurements on dense films and bulk glasses of oxides and oxynitrides, this method's mean error, and its root-mean-square error in a change, were: density 1% low and 5% (45 cases); Young's modulus 18% low and 21% (29 cases); index 1% high and 3% (34 cases); dielectric constant κ 3% low and 37% (76 cases); Tauc gap 13% low and 23% (31 cases, and 1 with no value). Over amorphous materials of all sorts, they were 1% high and 2% for 50 bond lengths, and 1% high and 13% for 53 coordination numbers. No formation energy or thermal conductivity was compared.", "properties": {"density": {"bar": "met", "least_change_taken_as_resolved": "12%"}, "Young's modulus": {"bar": "missed, with an error in a change of 21% (23% among films), against a bar of 11% and 64% for predicting no change", "least_change_taken_as_resolved": "26%"}, "refractive index": {"bar": "missed, with an error in a change of 4.1% among films, against a bar of 3.5% and 19% for predicting no change", "least_change_taken_as_resolved": "7%"}, "dielectric constant κ": {"bar": "missed, with an error in a change of 37% (45% among films), against a bar of 15% and 90% for predicting no change", "least_change_taken_as_resolved": "45%"}, "Tauc gap": {"bar": "missed, with an error in a change of 23%, against a bar of 9% and 39% for predicting no change", "least_change_taken_as_resolved": "26%"}, "mean bond length": {"bar": "missed, with an error in a change of 2.7% among films, against a bar of 2% and 22% for predicting no change", "least_change_taken_as_resolved": "4%"}, "mean coordination number": {"bar": "missed, with an error in a change of 13% (15% among films), against a bar of 10% and 69% for predicting no change", "least_change_taken_as_resolved": "17%"}}}, "atoms_in_the_cell": {"Al": 26, "O": 63, "Si": 5, "Ti": 7}, "density_g_per_cm3": 3.161, "youngs_modulus_gpa": 131.466, "mean_coordination": 4.684, "mean_bond_length_angstrom": 1.818, "formation_energy_ev_per_atom": -3.183, "bulk_modulus_gpa": 97.347, "shear_modulus_gpa": 51.559, "failures": [], "structure_from_the_learned_potential": {"cubic_cell_side_angstrom": 10.479, "positions_angstrom": {"Al": [[0.886, 3.204, 4.974], [6.674, 0.146, 1.002], [2.992, 2.139, 7.593], [9.498, 4.752, 3.019], [6.163, 1.429, 7.718], [3.983, 1.726, 2.189], [7.843, 2.862, 9.968], [4.722, 8.697, 10.281], [4.698, 4.152, 7.277], [1.368, 5.777, 3.979], [10.108, 8.812, 7.775], [4.06, 4.648, 4.763], [3.073, 7.001, 6.572], [1.637, 0.786, 10.384], [2.947, 9.859, 7.787], [9.298, 1.63, 1.622], [2.656, 1.046, 5.055], [9.029, 7.77, 10.228], [6.938, 6.31, 3.998], [1.65, 5.57, 1.268], [8.778, 9.109, 2.873], [10.312, 0.533, 4.311], [0.736, 8.491, 1.405], [1.699, 8.102, 9.411], [1.912, 8.749, 4.33], [5.296, 9.533, 6.128]], "O": [[2.475, 1.454, 1.374], [1.399, 9.031, 7.76], [6.142, 4.805, 8.063], [6.109, 9.754, 10.092], [9.786, 3.148, 2.319], [9.869, 1.967, 5.29], [5.803, 10.184, 7.707], [2.354, 4.402, 4.592], [6.738, 4.001, 0.219], [4.649, 3.229, 1.68], [10.403, 7.645, 9.164], [4.452, 8.348, 1.479], [5.346, 5.81, 1.01], [0.54, 4.962, 7.89], [3.609, 0.514, 6.519], [2.386, 1.004, 8.799], [3.338, 9.025, 9.337], [2.469, 6.628, 8.233], [5.729, 10.389, 4.635], [3.919, 1.675, 3.953], [9.48, 10.444, 7.297], [0.733, 8.64, 3.103], [1.95, 7.143, 5.143], [1.705, 7.262, 0.57], [2.998, 3.997, 7.968], [9.482, 7.861, 6.452], [7.144, 9.561, 2.303], [8.219, 7.633, 4.039], [0.267, 5.902, 2.439], [0.312, 1.79, 0.644], [9.432, 8.427, 1.309], [8.36, 9.015, 9.106], [3.519, 9.27, 3.799], [8.953, 9.802, 4.693], [6.6, 2.648, 3.317], [1.989, 2.336, 6.106], [5.224, 5.197, 3.513], [7.005, 1.664, 6.138], [7.811, 1.516, 0.723], [1.873, 4.86, 10.159], [4.969, 3.389, 5.612], [10.187, 2.513, 7.868], [6.966, 5.813, 5.656], [1.355, 10.294, 5.009], [6.946, 8.611, 6.286], [5.116, 0.454, 1.813], [8.592, 4.454, 7.175], [7.77, 5.146, 2.918], [5.561, 7.43, 9.359], [1.185, 1.939, 3.569], [9.61, 0.312, 2.66], [7.573, 6.741, 8.176], [4.772, 2.424, 7.963], [7.907, 6.521, 0.221], [1.14, 9.632, 0.107], [9.161, 3.978, 9.718], [1.858, 3.924, 1.967], [10.412, 4.675, 4.57], [7.597, 1.905, 8.553], [3.934, 8.527, 6.669], [5.642, 7.589, 3.592], [4.144, 5.645, 6.248], [2.777, 6.225, 2.695]], "Si": [[9.762, 4.031, 8.232], [1.973, 5.107, 8.623], [7.364, 5.503, 7.143], [8.399, 8.466, 5.468], [1.169, 2.525, 1.976]], "Ti": [[5.823, 1.926, 4.702], [6.545, 5.837, 9.906], [4.474, 6.687, 2.347], [5.179, 9.4, 3.09], [8.968, 1.561, 6.918], [6.1, 4.103, 2.036], [6.801, 8.62, 8.409]]}}, "structure_relaxed_by_dft": {"cubic_cell_side_angstrom": 10.471, "positions_angstrom": {"Al": [[0.876, 3.213, 4.979], [6.683, 0.154, 1.005], [2.989, 2.139, 7.591], [9.481, 4.75, 3.019], [6.156, 1.427, 7.72], [3.984, 1.722, 2.193], [7.844, 2.867, 9.962], [4.726, 8.699, 10.269], [4.688, 4.153, 7.276], [1.358, 5.777, 3.983], [10.104, 8.794, 7.772], [4.051, 4.652, 4.759], [3.07, 7.004, 6.572], [1.642, 0.781, 10.386], [2.945, 9.86, 7.781], [9.299, 1.633, 1.621], [2.64, 1.066, 5.054], [9.031, 7.75, 10.223], [6.927, 6.3, 3.988], [1.642, 5.561, 1.263], [8.786, 9.094, 2.871], [10.304, 0.533, 4.309], [0.75, 8.48, 1.412], [1.707, 8.099, 9.408], [1.919, 8.748, 4.332], [5.31, 9.507, 6.121]], "O": [[2.474, 1.43, 1.39], [1.396, 9.035, 7.761], [6.13, 4.813, 8.065], [6.117, 9.754, 10.087], [9.793, 3.149, 2.319], [9.852, 1.966, 5.289], [5.805, 10.175, 7.695], [2.345, 4.4, 4.585], [6.74, 4.001, 0.227], [4.643, 3.215, 1.653], [10.406, 7.624, 9.161], [4.462, 8.347, 1.473], [5.324, 5.8, 0.999], [0.537, 4.942, 7.818], [3.591, 0.534, 6.521], [2.391, 1.007, 8.806], [3.341, 9.025, 9.326], [2.463, 6.627, 8.231], [5.727, 10.377, 4.635], [3.915, 1.671, 3.953], [9.447, 10.416, 7.282], [0.732, 8.625, 3.112], [1.952, 7.142, 5.146], [1.735, 7.261, 0.58], [2.996, 3.998, 7.978], [9.486, 7.837, 6.448], [7.148, 9.556, 2.305], [8.22, 7.615, 4.027], [0.265, 5.887, 2.433], [0.318, 1.79, 0.643], [9.437, 8.41, 1.309], [8.37, 9.007, 9.107], [3.523, 9.251, 3.788], [8.956, 9.783, 4.682], [6.579, 2.636, 3.31], [1.976, 2.351, 6.111], [5.218, 5.192, 3.511], [6.997, 1.665, 6.138], [7.812, 1.524, 0.727], [1.774, 4.861, 10.133], [4.959, 3.389, 5.607], [10.168, 2.489, 7.879], [6.943, 5.819, 5.651], [1.357, 10.292, 5.005], [6.952, 8.599, 6.28], [5.123, 0.459, 1.811], [8.566, 4.426, 7.155], [7.753, 5.132, 2.907], [5.556, 7.434, 9.342], [1.189, 1.945, 3.58], [9.608, 0.313, 2.657], [7.579, 6.736, 8.175], [4.769, 2.427, 7.958], [7.887, 6.522, 0.228], [1.138, 9.621, 0.114], [9.15, 3.998, 9.698], [1.888, 3.916, 1.944], [10.39, 4.678, 4.57], [7.587, 1.903, 8.556], [3.932, 8.529, 6.659], [5.653, 7.584, 3.572], [4.133, 5.642, 6.247], [2.776, 6.22, 2.703]], "Si": [[9.751, 4.022, 8.207], [1.946, 5.105, 8.6], [7.354, 5.502, 7.134], [8.405, 8.445, 5.459], [1.174, 2.525, 1.98]], "Ti": [[5.807, 1.923, 4.705], [6.528, 5.831, 9.896], [4.468, 6.69, 2.339], [5.188, 9.402, 3.08], [8.952, 1.553, 6.906], [6.082, 4.098, 2.029], [6.812, 8.62, 8.404]]}}, "run_times": ["melt and quench on the learned potential PET-MAD-S 1.6 (with VASP's single points, to correct its pressure), 6 runs (101 to 104 atoms): 3,014 to 3,911 s each on 4 vCPUs (Intel Xeon).", "r²SCAN+rVV10 relaxation in VASP, 6 runs (101 to 104 atoms): 348 to 1,207 s each on 16 vCPUs (AMD EPYC, Intel Xeon).", "r²SCAN response to a field in VASP, 4 runs (101 to 104 atoms): 551 to 1,240 s each on 16 vCPUs (AMD EPYC, Intel Xeon).", "r²SCAN+rVV10 force constants in VASP, 4 runs (101 to 104 atoms): 606 to 1,402 s each on 16 vCPUs (AMD EPYC).", "r²SCAN+rVV10 elastic constants in VASP, 6 runs (101 to 104 atoms): 950 to 1,171 s each on 16 vCPUs (AMD EPYC, Intel Xeon).", "HSE06 levels in VASP, 4 runs (101 to 104 atoms): 158 to 214 s each on 16 vCPUs (AMD EPYC).", "r²SCAN optical spectrum in VASP, 4 runs (101 to 104 atoms): 401 to 1,412 s each on 16 vCPUs (AMD EPYC, Intel Xeon)."]}